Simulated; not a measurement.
{"formula": "NbO2", "space_group": "P4_2/mnm", "property": "surface energy and work function", "of": {"face": "(1 0 0)", "termination": "O, with Nb at 1.05 Å beneath it as cut"}, "method": {"name": "r²SCAN on a slab", "program": "dft", "known_error": "In our r²SCAN tests, work functions were 0.2 eV too low on average and up to 0.7 (37 faces of 16 crystals), and five elements' mean surface energies within 21% of measurement; compounds' are untested."}, "notes": ["The slab was started in the crystal's magnetic order, and no other was tried at the face.", "The surface stress is rough: in our test on one face of a metal, it went from 0.8 to 1.9 N/m with the mesh and the thickness.", "The cut breaks 14.0 Nb–O (2.01 Å) bonds per nm², for the two new faces together.", "The slab is bare and stoichiometric. A learned potential (PET-OMat) chose its cut and starting positions, from which r²SCAN relaxed it. A reconstruction may have been missed, and no other thickness was tried.", "The remaining notes are on the crystal's structure and ground state.", "A real form can lie above another if it is made at high pressure or temperature. DFT can also misrank two forms, as r²SCAN puts rutile above anatase, and hcp Co above bcc."], "values": {"surface_energy_J_per_m2": 1.18, "work_function_eV": 4.93, "tensile_surface_stress_averaged_over_directions_N_per_m": -1.7, "outer_atoms_move_out_from_slab_middle_A": {"O": 0.07}}, "structure": {"cell": {"a": 4.94, "c": 2.895}, "sites": [["Nb", "2a", 0, 0, 0], ["O", "4f", 0.2873, 0.2873, 0]], "relaxed_in": "r²SCAN", "starting_structure": "a calculated one from the Materials Project", "slab": {"atoms": 18, "thickness_A": 14.8, "surface_cell": {"a": 2.89, "b": 4.94, "gamma": 90.0}}}, "ground_state": {"method": "r²SCAN", "program": "dft", "energy_above_hull_meV_per_atom": 51, "magnetic_order": "none"}, "notes_on_the_results": {"notes": ["The remaining notes are on the crystal's structure and ground state.", "The crystal lies 51 meV per atom above another structure of this formula, one from the Materials Project in space group I4_1/a."]}, "run_times": {"this_property": ["The learned potential PET-OMat, first guess at the structure, which DFT may not use (6 atoms): 8 s on 4 vCPUs (AMD EPYC).", "The learned potential PET-OMat, screening and relaxations of candidate slabs, 3 runs (at most 96 atoms): from 51 s (1 face) to 3.3 min (12 faces) on 16 vCPUs (AMD EPYC), summing to 5.0 min.", "r²SCAN relaxation in a fixed cell, 4 runs (spin-polarised, cell with vacuum): from 33 s (24 atoms, 64 k-points, 5 steps) to 1.9 min (48 atoms, 36 k-points, 7 steps) on 16 vCPUs (AMD EPYC), summing to 4.0 min.", "r²SCAN single point, 12 runs (spin-polarised): from 8 s (6 atoms, 2,783 k-points) to 1.8 min (48 atoms, 64 k-points, cell with vacuum) on 16 vCPUs (AMD EPYC), summing to 5.3 min.", "Together these used 3.9 vCPU-hours.", "These runs were for 4 cuts of its faces together."]}}